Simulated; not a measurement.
{"formula": "ScRuRhSb", "space_group": "F-43m", "property": "relaxed structure and formation energy", "method": {"name": "r²SCAN", "program": "dft", "known_error": "On compounds other than oxides and halides in our tests, it missed measured formation enthalpies by 0.06 eV per atom and volumes by 1.6% on average. Its competing phases and elements may have used any of our builds. Put on one zero, their energies agreed within 0.13 meV per atom in nine of ten, but about one magnetic run in fifty ended in another state."}, "notes": ["A learned potential took the relaxation's first steps, and DFT finished it. No distortion of lower symmetry was looked for, except any that an order of spins or orbitals brings, so the crystal may be unstable against one.", "The values with spin–orbit coupling rest on a further run, with no atom moved and the spins started along c. All the others leave it out.", "The hull is built from a list of measured and predicted phases of these elements, in the same method. Most of those were relaxed by a learned potential and then loosely by DFT, which in a few left the potential's cell as it was.", "In our tests the cohesive energies of 22 transition metals missed by 0.4 eV per atom on average, and a compound carries its elements' errors in proportion.", "The states at the Fermi level are averaged over about 0.1 eV.", "Our list of phases has no other structure of this formula, so none was compared.", "The magnetic orders were compared without spin–orbit coupling, which is strong on Ru, and can change which is lowest.", "r²SCAN can give a metal moments that are too large, or that the real one lacks, and can choose the wrong order."], "structure": {"cell": {"a": 6.395}, "sites": [["Sc", "4a", 0, 0, 0], ["Ru", "4c", 0.25, 0.25, 0.25], ["Rh", "4d", 0.75, 0.75, 0.75], ["Sb", "4b", 0.5, 0.5, 0.5]], "relaxed_in": "r²SCAN", "before_relaxation": {"source": "a calculated one from the Alexandria database", "space_group": "F-43m", "cell": {"a": 6.434}, "sites": [["Sc", "4a", 0, 0, 0], ["Ru", "4c", 0.25, 0.25, 0.25], ["Rh", "4d", 0.75, 0.75, 0.75], ["Sb", "4b", 0.5, 0.5, 0.5]]}}, "values": {"formation_energy_eV_per_atom": -0.7, "energy_above_hull_meV_per_atom": 87, "cohesive_energy_eV_per_atom": 5.28, "band_gap_eV": 0.0, "states_at_fermi_level_per_eV_per_atom": 0.39, "unenhanced_sommerfeld_coefficient_mJ_per_K2_per_mol_of_atoms": 0.92, "density_g_per_cm3": 9.41, "volume_Å3_per_atom": 16.35, "magnetic_order": "ferromagnetic", "kind_of_order_is_decided_in_this_method": true, "net_moment_μB_per_formula_unit": 1.0, "formation_energy_with_spin_orbit_eV_per_atom": -0.693, "band_gap_with_spin_orbit_eV": 0.0, "states_at_fermi_level_with_spin_orbit_per_eV_per_atom": 0.4, "dimensions_of_bonding": 3, "is_polar": false, "nearest_neighbours_Å": {"Ru–Sb": 2.77, "Sc–Rh": 2.77, "Sc–Ru": 2.77}, "neighbours": {"Sc": "4 Ru at 2.77 Å, 4 Rh at 2.77 Å and 6 Sb at 3.20 Å", "Ru": "4 Sc at 2.77 Å, 4 Sb at 2.77 Å and 6 Rh at 3.20 Å", "Rh": "4 Sc at 2.77 Å, 4 Sb at 2.77 Å and 6 Ru at 3.20 Å", "Sb": "4 Ru at 2.77 Å, 4 Rh at 2.77 Å and 6 Sc at 3.20 Å"}, "lowest_mixture_of_other_formulas": [{"formula": "ScRhSb", "space_group": "F-43m", "share_of_atoms": 0.75, "formation_energy_eV_per_atom": -1.05, "structure_is_from": "OQMD"}, {"formula": "Ru", "share_of_atoms": 0.25}], "energy_above_that_mixture_meV_per_atom": 87}, "notes_on_the_results": {"notes": ["The formation energy is relative to hcp Sc (ferromagnetic in r²SCAN, unlike the real metal; the moments lower that metal by about 40 meV per Sc atom), hcp Ru, fcc Rh and rhombohedral Sb."]}, "run_times": {"relaxation_and_ground_state": ["The learned potential PET-MAD, first guess at the structure, which DFT may not use (4 atoms): 13 s on 4 vCPUs (AMD EPYC).", "r²SCAN single point, 10 runs: from 5 s (4 atoms, 9×9×9 k-mesh, light settings) to 35 s (8 atoms, 640 k-points, spin-polarised) on 4 vCPUs (AMD EPYC), summing to 2.4 min.", "r²SCAN single point, 4 runs (16 atoms, spin-polarised): from 14 s (6×6×6 k-mesh, light settings) to 52 s (864 k-points) on 16 vCPUs (AMD EPYC), summing to 1.8 min.", "r²SCAN relaxation (4 atoms, 8×8×8 k-mesh, spin-polarised, 4 steps): 12 s on 4 vCPUs (AMD EPYC).", "r²SCAN relaxation, 5 runs (spin-polarised): from 9 s (4 atoms, 15×15×15 k-mesh, 3 steps) to 38 s (16 atoms, 128 k-points, 7 steps) on 16 vCPUs (AMD EPYC), summing to 96 s.", "r²SCAN single point, 2 runs (8 atoms, 432 k-points, spin-polarised, light settings): 41 to 43 s each on 4 vCPUs (AMD EPYC).", "r²SCAN single point with band energies, 4 runs (4 atoms, 3,456 k-points, spin-polarised): from 16 s to 24 s (both of those: bands at 2 k-points) on 4 vCPUs (AMD EPYC), summing to 80 s.", "r²SCAN single point with density of states (4 atoms, 13×13×13 k-mesh, spin-polarised): 17 s on 4 vCPUs (AMD EPYC).", "r²SCAN+SOC single point with density of states (4 atoms, 13×13×13 k-mesh): 39 s on 16 vCPUs (AMD EPYC).", "Together these used 87 vCPU-minutes."]}}